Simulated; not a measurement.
{"material": "amorphous SiO₂/largely crystalline HfO₂ with an oxide layer of Tc, at 10.9×10¹⁴ cations/cm²", "family": "thinner and thicker dipole layers between amorphous silica and largely crystalline hafnia", "design": {"dopant": "Tc", "codopant": null, "share": 50, "cations": 12}, "added_cations_1e14_per_cm2": {"Tc": 10.88}, "method": "Learned potentials made this structure. NEP89 quenched the two films, and PET-MAD relaxed them, and then, with every mass set to 25 u, melted the middle of the stack at 5000 K, held it at 3200 K for 4.5 ps, cooled it to 1400 K in 9 ps and then to 100 K, and relaxed it. r²SCAN at 500 eV (PAW, Γ point, dipole correction) then relaxed it for up to 12 steps, towards 0.12 eV/Å. Atoms tagged 0 stayed where the potentials put them, and those tagged 2 moved as one body. The undoped stacks' and crystalline oxides' values were calculated beforehand in the DFT code, with the same PAW files. A threshold shift is the vacuum step of a blank, which is the same stack with a layer of HfO₂, less this stack's. In trials with Tc alone, at eight cations a cell, no chain of bonds joined the silica to the hafnia in 8 of 11 cells. The shift of such a cell is that of two separate faces with the oxide between them, and not of a bonded gate stack. The blank's layer has as many cations as this one. What HSE06 adds to the blank is taken from a blank with eight. No cell was tested for whether bonds still join the silica to the hafnia.", "check_against_measurements": "At this dose the method failed its check. With La, Al and Y, mean shifts from the blank were 0.37 V off, where predicting no shift gives 0.29, though the three came out in the measured order. From the stack with no layer, which wasn't the check's zero, they were 0.20 V off. The measured values were interpolated or scaled from other doses, and the other elements and quantities are unchecked at this one. No measured shift was compared for Tc.", "limits": "There is no silicon channel, gate metal or fixed charge, and the layer was put at the interface by hand. The potentials have no explicit long-range electrostatics. PET-MAD's energies favour large dipoles more than r²SCAN's do, so it probably exaggerates differences between layers. The slab's free faces can set its gap. The melt's height is fixed by an assumed volume for each oxide, which the added thickness mostly repeats.", "note": "This is one small glass. Its step scatters from glass to glass by 0.6 to 1.2 V, depending on the layer, so only the mean of many is a prediction. A state's shares are as the DFT code divides it among the atoms, and another division would give other shares.", "zero_of_the_shifts": "The blank only adds HfO₂ to HfO₂, which should shift nothing, yet its vacuum step lies 0.41 ± 0.05 V from that of the stack with no layer, for an unknown cause. So the zero of these shifts is unsure by about that much, and those from the blank were mostly more negative than the measured ones.", "r2SCAN": {"vacuum_step_hafnia_less_silica_eV": -0.723, "slab_gap_eV": 1.115, "highest_filled_state_shares": {"Si": 0.0, "O": 0.94, "Hf": 0.05, "Tc": 0.01}, "lowest_empty_state_shares": {"Si": 0.01, "O": 0.48, "Hf": 0.0, "Tc": 0.51}, "threshold_shift_V": -1.27, "largest_force_left_eV_per_angstrom": 0.983, "dopants": {"Tc": {"effective_coordination_number": 3.81, "oxygen_bond_angstrom": 1.715, "share_of_its_oxygens_on_Si": 0.09, "share_of_its_oxygens_on_Hf": 0.22}}, "Si_O_Si_bridges": 46, "oxygens_on_one_Si": 4, "O_O_bonds": 0}, "structure_from_the_learned_potentials": {"cell_angstrom": [10.5, 10.5, 36.0], "elements": "Si Si Si O O Si O Si O O O O O Si O Si O Si O O O Si O O Si O O O O O Si Si Si O Si Si O Si O O O O Si O Si O O O O O Si Si O O O Si Si O O O Si O O Si O O O O O O O O O O Hf O Hf Hf Hf O O Hf O O O O O O Hf Hf O Hf Hf O O Hf Hf O O Hf Hf Hf O O O Hf O Hf O Hf Hf O O O O O Hf O O Hf O O O O O O O O O O Hf O O O O O Hf O O Hf O O O Hf Tc O O O O O O Tc Tc O O O O O O O O Tc O O O O Tc O Tc Tc O O O O O O O Tc O O O O O Tc Tc O Tc O O O O O Tc O O O O O", "tags": "011111111000010101011101111100100011001111100111110000000001000010010111211122221121122112212122121221212111221211121122111121211211222121222221111111111111111111111111111111111111111111111111111111", "positions_angstrom": [[6.223, 4.49, 6.854], [6.295, 4.356, 9.929], [8.433, 2.535, 10.938], [4.271, 3.056, 12.583], [8.994, 7.149, 13.504], [1.446, 5.636, 10.893], [1.071, 4.931, 9.504], [10.35, 7.136, 12.615], [0.069, 5.782, 11.765], [4.187, 0.811, 6.203], [7.568, 8.087, 6.305], [6.368, 3.982, 8.382], [7.666, 4.291, 6.106], [4.921, 7.342, 12.495], [9.73, 7.758, 7.786], [4.652, 1.505, 12.308], [4.166, 2.169, 8.397], [7.677, 1.055, 13.334], [9.373, 4.705, 8.04], [8.661, 1.991, 12.446], [3.689, 0.495, 13.123], [2.843, 9.631, 12.977], [4.89, 8.663, 6.658], [1.908, 9.454, 14.302], [7.252, 8.961, 12.193], [7.144, 5.709, 10.054], [7.822, 7.806, 11.188], [6.682, 9.96, 11.008], [3.679, 10.112, 8.496], [10.27, 10.38, 7.513], [7.391, 0.016, 9.649], [9.988, 9.17, 8.527], [6.169, 7.696, 7.114], [6.127, 0.39, 8.678], [6.669, 7.222, 10.184], [4.08, 4.523, 11.933], [9.416, 6.224, 5.756], [9.2, 7.764, 6.251], [9.668, 3.406, 10.393], [2.502, 4.761, 11.72], [3.681, 8.248, 12.924], [10.457, 8.384, 11.578], [1.322, 8.595, 10.674], [8.571, 9.499, 9.204], [10.389, 3.931, 9.053], [5.216, 7.384, 10.898], [8.275, 1.333, 9.896], [7.02, 3.311, 10.914], [2.037, 7.132, 10.614], [8.087, 9.978, 13.137], [9.216, 4.729, 6.41], [3.746, 9.859, 6.876], [6.428, 7.874, 8.737], [5.076, 3.48, 6.248], [2.205, 9.547, 6.336], [0.645, 10.102, 6.18], [0.906, 2.618, 6.511], [0.977, 9.071, 9.147], [0.717, 1.18, 5.708], [4.788, 4.53, 10.469], [3.995, 2.358, 6.777], [5.842, 6.102, 6.815], [2.51, 2.918, 6.385], [4.596, 0.791, 9.159], [4.495, 1.11, 10.732], [0.59, 2.769, 8.131], [10.373, 3.712, 5.834], [2.153, 9.707, 11.492], [10.183, 8.895, 5.485], [6.195, 8.154, 13.143], [6.142, 1.293, 12.893], [4.656, 5.77, 12.834], [9.749, 4.678, 28.693], [2.0, 7.173, 18.872], [8.037, 4.821, 25.253], [1.878, 7.941, 21.855], [1.0, 0.543, 28.986], [6.249, 8.452, 30.083], [2.745, 3.205, 30.085], [6.249, 9.926, 28.693], [4.545, 3.262, 26.626], [9.673, 2.088, 26.326], [6.249, 1.953, 28.5], [6.45, 8.095, 17.989], [4.297, 8.605, 26.202], [4.497, 1.909, 30.458], [0.999, 1.914, 30.458], [4.465, 0.721, 26.659], [6.332, 2.226, 26.404], [9.749, 3.207, 30.085], [2.75, 9.928, 28.699], [9.706, 7.613, 26.439], [6.246, 3.204, 30.085], [2.254, 4.896, 20.396], [0.999, 7.162, 30.459], [9.752, 8.456, 30.087], [4.765, 10.112, 24.815], [2.749, 1.956, 28.5], [7.978, 4.934, 23.08], [4.499, 0.542, 28.985], [4.497, 5.79, 28.978], [8.027, 10.093, 25.141], [6.252, 7.202, 28.496], [2.641, 4.769, 17.685], [7.995, 1.909, 30.456], [0.091, 7.783, 23.344], [6.366, 0.874, 24.924], [2.837, 1.986, 26.379], [8.0, 7.159, 30.452], [0.998, 5.795, 28.982], [6.163, 7.509, 26.343], [0.995, 4.356, 30.511], [9.764, 6.323, 24.76], [9.98, 3.782, 25.169], [1.009, 1.288, 26.825], [4.497, 4.35, 30.506], [1.041, 5.021, 24.907], [4.504, 6.06, 26.879], [9.755, 1.958, 28.501], [2.75, 8.454, 30.085], [1.75, 8.105, 24.485], [6.378, 3.632, 24.915], [7.954, 8.646, 26.681], [8.009, 0.803, 26.886], [7.997, 4.351, 30.507], [8.034, 3.35, 26.696], [9.751, 9.928, 28.698], [0.927, 8.561, 26.855], [2.4, 3.611, 25.325], [6.248, 4.676, 28.693], [2.557, 7.553, 26.389], [1.095, 5.953, 26.711], [4.5, 7.157, 30.452], [2.748, 7.205, 28.498], [9.76, 7.208, 28.499], [6.334, 8.867, 24.763], [7.998, 5.79, 28.98], [9.414, 1.0, 24.764], [2.746, 4.678, 28.696], [7.999, 0.54, 28.985], [4.501, 9.599, 30.51], [7.998, 9.6, 30.511], [1.001, 9.604, 30.515], [4.637, 4.739, 25.239], [1.292, 0.274, 16.367], [10.442, 5.143, 18.703], [8.062, 6.093, 26.833], [6.621, 2.805, 22.071], [6.251, 6.076, 24.967], [6.725, 0.534, 20.481], [7.778, 1.452, 14.902], [1.765, 7.674, 15.306], [8.38, 5.917, 14.784], [5.649, 10.268, 15.944], [6.908, 5.266, 14.312], [3.158, 6.166, 24.715], [7.401, 0.947, 17.7], [0.669, 6.683, 16.12], [2.673, 0.626, 24.601], [1.689, 8.95, 16.642], [0.078, 2.977, 16.895], [7.584, 9.754, 21.129], [4.249, 9.008, 19.326], [9.358, 2.523, 19.304], [3.266, 6.992, 15.474], [1.24, 5.993, 23.143], [2.973, 7.25, 23.007], [8.211, 6.691, 16.26], [6.544, 1.152, 16.267], [5.497, 7.888, 19.352], [2.56, 0.394, 21.792], [9.511, 4.682, 14.881], [10.08, 4.327, 21.424], [4.802, 0.834, 22.953], [10.455, 0.578, 15.384], [3.99, 6.183, 22.203], [9.498, 8.758, 24.694], [8.786, 5.368, 21.612], [0.867, 0.632, 17.95], [5.492, 2.447, 16.408], [9.052, 9.647, 20.335], [1.129, 7.156, 13.629], [0.348, 9.909, 22.858], [1.767, 5.509, 18.911], [4.994, 2.463, 22.298], [4.864, 6.334, 19.39], [1.566, 0.623, 23.109], [4.235, 2.548, 20.808], [7.85, 10.003, 22.807], [0.923, 2.155, 22.932], [8.074, 3.976, 17.353], [4.247, 3.655, 23.359], [9.563, 3.629, 18.058], [2.604, 1.24, 15.954], [4.008, 8.624, 23.37], [7.773, 5.24, 20.276], [9.34, 7.055, 21.811], [6.582, 8.226, 20.868]]}, "structure_after_r2SCAN": {"cell_angstrom": [10.5, 10.5, 36.0], "elements": "Si Si Si O O Si O Si O O O O O Si O Si O Si O O O Si O O Si O O O O O Si Si Si O Si Si O Si O O O O Si O Si O O O O O Si Si O O O Si Si O O O Si O O Si O O O O O O O O O O Hf O Hf Hf Hf O O Hf O O O O O O Hf Hf O Hf Hf O O Hf Hf O O Hf Hf Hf O O O Hf O Hf O Hf Hf O O O O O Hf O O Hf O O O O O O O O O O Hf O O O O O Hf O O Hf O O O Hf Tc O O O O O O Tc Tc O O O O O O O O Tc O O O O Tc O Tc Tc O O O O O O O Tc O O O O O Tc Tc O Tc O O O O O Tc O O O O O", "tags": "011111111000010101011101111100100011001111100111110000000001000010010111211122221121122112212122121221212111221211121122111121211211222121222221111111111111111111111111111111111111111111111111111111", "positions_angstrom": [[6.223, 4.49, 6.854], [6.31, 4.374, 9.927], [8.437, 2.538, 10.929], [4.342, 3.093, 12.583], [9.041, 7.217, 13.546], [1.46, 5.639, 10.913], [1.052, 4.944, 9.527], [10.429, 7.177, 12.693], [0.13, 5.817, 11.847], [4.187, 0.811, 6.203], [7.568, 8.087, 6.305], [6.368, 3.982, 8.382], [7.666, 4.291, 6.106], [4.942, 7.374, 12.51], [9.73, 7.758, 7.786], [4.719, 1.545, 12.303], [4.166, 2.169, 8.397], [7.728, 1.056, 13.342], [9.373, 4.705, 8.04], [8.688, 1.99, 12.43], [3.738, 0.533, 13.092], [2.886, 9.692, 12.879], [4.89, 8.663, 6.658], [1.806, 9.584, 14.088], [7.279, 8.976, 12.192], [7.161, 5.723, 10.054], [7.848, 7.821, 11.189], [6.699, 9.975, 11.016], [3.679, 10.112, 8.496], [10.27, 10.38, 7.513], [7.394, 0.023, 9.644], [9.988, 9.17, 8.527], [6.169, 7.696, 7.114], [6.127, 0.39, 8.678], [6.689, 7.236, 10.187], [4.113, 4.556, 11.939], [9.416, 6.224, 5.756], [9.2, 7.764, 6.251], [9.672, 3.41, 10.394], [2.534, 4.763, 11.715], [3.704, 8.292, 12.953], [10.554, 8.419, 11.649], [1.363, 8.593, 10.658], [8.571, 9.499, 9.204], [10.389, 3.931, 9.053], [5.243, 7.423, 10.915], [8.275, 1.341, 9.884], [7.026, 3.319, 10.908], [2.063, 7.126, 10.606], [8.13, 9.98, 13.133], [9.216, 4.729, 6.41], [3.746, 9.859, 6.876], [6.428, 7.874, 8.737], [5.076, 3.48, 6.248], [2.205, 9.547, 6.336], [0.645, 10.102, 6.18], [0.906, 2.618, 6.511], [0.977, 9.071, 9.147], [0.717, 1.18, 5.708], [4.808, 4.569, 10.47], [3.995, 2.358, 6.777], [5.842, 6.102, 6.815], [2.51, 2.918, 6.385], [4.596, 0.791, 9.159], [4.554, 1.148, 10.728], [0.59, 2.769, 8.131], [10.373, 3.712, 5.834], [2.266, 9.725, 11.371], [10.183, 8.895, 5.485], [6.229, 8.167, 13.155], [6.187, 1.305, 12.932], [4.676, 5.804, 12.846], [9.535, 5.874, 29.392], [1.652, 7.849, 19.45], [7.839, 6.015, 25.976], [1.616, 9.159, 22.579], [0.786, 1.74, 29.684], [6.035, 9.648, 30.781], [2.531, 4.401, 30.784], [6.035, 11.122, 29.392], [4.336, 4.453, 27.342], [9.457, 3.29, 27.025], [6.035, 3.149, 29.199], [6.544, 8.803, 18.379], [4.091, 9.781, 26.886], [4.283, 3.105, 31.157], [0.785, 3.11, 31.157], [4.228, 1.906, 27.348], [6.116, 3.421, 27.106], [9.535, 4.403, 30.784], [2.536, 11.124, 29.398], [9.5, 8.844, 27.15], [6.032, 4.4, 30.783], [2.198, 5.541, 20.842], [0.785, 8.358, 31.157], [9.538, 9.652, 30.786], [4.549, 11.276, 25.49], [2.535, 3.152, 29.198], [7.995, 6.019, 23.784], [4.285, 1.738, 29.683], [4.283, 6.986, 29.677], [7.796, 11.307, 25.841], [6.038, 8.398, 29.195], [2.804, 5.693, 18.188], [7.781, 3.105, 31.155], [-0.096, 9.054, 24.066], [6.109, 2.086, 25.597], [2.632, 3.198, 27.086], [7.786, 8.355, 31.15], [0.784, 6.991, 29.681], [5.96, 8.691, 27.024], [0.781, 5.552, 31.21], [9.564, 7.576, 25.47], [9.79, 5.009, 25.94], [0.798, 2.495, 27.498], [4.283, 5.546, 31.205], [0.828, 6.226, 25.612], [4.3, 7.236, 27.551], [9.541, 3.154, 29.2], [2.536, 9.65, 30.784], [1.526, 9.278, 25.208], [6.174, 4.856, 25.654], [7.734, 9.855, 27.377], [7.783, 2.0, 27.581], [7.783, 5.547, 31.206], [7.823, 4.552, 27.412], [9.537, 11.124, 29.397], [0.731, 9.779, 27.569], [2.222, 4.84, 26.023], [6.034, 5.872, 29.392], [2.342, 8.753, 27.095], [0.897, 7.161, 27.414], [4.286, 8.353, 31.15], [2.534, 8.401, 29.197], [9.546, 8.404, 29.198], [6.13, 10.065, 25.448], [7.784, 6.986, 29.679], [9.112, 2.266, 25.438], [2.532, 5.874, 29.395], [7.785, 1.736, 29.684], [4.287, 10.795, 31.208], [7.784, 10.796, 31.209], [0.787, 10.8, 31.214], [4.415, 5.904, 25.93], [1.748, 0.596, 16.755], [10.507, 5.545, 18.896], [7.841, 7.306, 27.531], [6.614, 3.74, 23.1], [6.05, 7.28, 25.631], [6.879, 1.843, 21.031], [7.91, 1.438, 14.911], [1.812, 8.037, 15.319], [8.368, 6.061, 14.862], [5.593, 10.71, 16.211], [7.104, 5.154, 14.226], [2.934, 7.333, 25.372], [7.591, 1.265, 17.787], [0.529, 7.62, 16.3], [2.488, 1.928, 25.231], [2.495, 9.376, 16.506], [-0.135, 3.022, 17.515], [7.586, 10.985, 21.694], [4.416, 10.209, 19.363], [9.406, 3.14, 20.095], [3.082, 7.012, 15.542], [0.974, 7.194, 23.816], [2.733, 8.383, 23.674], [7.858, 6.93, 16.193], [6.728, 1.45, 16.352], [5.532, 8.988, 19.707], [2.279, 2.076, 22.436], [9.615, 5.019, 15.333], [9.785, 5.839, 21.644], [4.639, 1.768, 23.519], [10.653, 0.531, 16.216], [3.69, 7.3, 22.825], [9.328, 10.036, 25.416], [8.494, 6.714, 22.276], [1.79, 0.948, 18.387], [5.92, 2.916, 16.385], [9.137, 10.862, 21.088], [1.136, 7.182, 13.785], [0.254, 11.242, 23.594], [1.707, 6.173, 19.372], [4.965, 3.444, 23.034], [4.703, 7.563, 20.008], [1.336, 2.074, 23.798], [4.48, 3.68, 21.455], [7.65, 11.121, 23.398], [0.58, 3.555, 23.834], [8.022, 4.364, 18.046], [4.114, 4.578, 24.081], [9.544, 3.975, 18.634], [2.634, 1.73, 15.88], [3.801, 9.708, 24.094], [7.251, 6.707, 21.149], [8.986, 8.396, 22.584], [6.553, 9.534, 21.206]]}, "run_times": ["melt and quench of 2 cells with the learned potential PET-MAD, 64 runs (198 atoms): 2,517 to 8,341 s each on 4 vCPUs (AMD EPYC, Intel Xeon).", "r²SCAN relaxation, 91 runs (198 atoms): 390 to 1,770 s each on 16 vCPUs (AMD EPYC, Intel Xeon).", "HSE06 single point (198 atoms): 1,706 s on 16 vCPUs (AMD EPYC).", "r²SCAN relaxation, 2 runs (198 atoms): 1,779 to 1,845 s each on 16 vCPUs (AMD EPYC, Intel Xeon)."]}